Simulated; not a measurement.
{"formula": "TiNb3O6", "space_group": "R-3", "property": "relaxed structure and formation energy", "method": {"name": "r²SCAN+U (U = 1.4 eV on Ti)", "program": "dft", "known_error": "On oxides and halides with a U in our tests, it missed measured formation enthalpies by 0.03 eV per atom and volumes by 1% on average. Its competing phases and elements may have used any of our builds. Put on one zero, their energies agreed within 0.13 meV per atom in nine of ten, but about one magnetic run in fifty ended in another state."}, "notes": ["A learned potential took the relaxation's first steps, and DFT finished it. No distortion of lower symmetry was looked for, except any that an order of spins or orbitals brings, so the crystal may be unstable against one.", "The hull is built from a list of measured and predicted phases of these elements, in the same method. Most of those were relaxed by a learned potential and then loosely by DFT, which in a few left the potential's cell as it was.", "The energies of the metals with a U, and of O₂, F₂ and Cl₂, each have a shift that is fitted to measured formation enthalpies.", "A label such as O1 counts that element's sites, in the structure's order.", "The formation energy is relative to Ti's fitted energy, bcc Nb and O₂'s fitted energy.", "Our list of phases has no other structure of this formula, so none was compared.", "In our tests on oxides, the gap in r²SCAN with a U missed measured ones by 0.5 eV on average, and was about as often too wide as too narrow."], "values": {"formation_energy_eV_per_atom": -2.837, "energy_above_hull_meV_per_atom": 0, "band_gap_eV": 0.76, "gap_is_direct": false, "least_direct_gap_eV": 0.94, "density_g_per_cm3": 5.36, "volume_Å3_per_atom": 13.1, "magnetic_order": "none", "dimensions_of_bonding": 3, "is_polar": false, "nearest_neighbours_Å": {"Ti–O": 1.88, "Nb–O": 2.05}, "neighbours": {"Ti": "6 O (3 at 1.88 and 3 at 2.11 Å) [TiO₆ octahedron, uneven bonds, angles 78 to 100°]", "Nb": "5 O at 2.05 to 2.22 Å and 4 Nb (2 at 2.78 and 2 at 2.84 Å) [distorted NbO₅ square pyramid]", "O1": "3 Nb (1 at 2.07, 1 at 2.14 and 1 at 2.22 Å) and 1 Ti at 2.11 Å", "O2": "1 Ti at 1.88 Å and 2 Nb at 2.05 and 2.11 Å"}, "shortest_distances_of_other_pairs_Å": {"Ti–Nb": 3.18}, "lowest_mixture_of_other_formulas": [{"formula": "Nb2O3", "space_group": "R-3", "share_of_atoms": 0.667, "formation_energy_eV_per_atom": -2.675, "structure_is_by_analogy": true}, {"formula": "Ti3O5", "space_group": "Cmc2_1", "share_of_atoms": 0.267, "formation_energy_eV_per_atom": -3.22, "structure_is_from": "our own calculations"}, {"formula": "NbO", "space_group": "Pm-3m", "share_of_atoms": 0.067, "formation_energy_eV_per_atom": -2.292, "structure_is_from": "the Materials Project"}], "energy_above_that_mixture_meV_per_atom": -42}, "structure": {"cell": {"a": 7.934, "c": 14.419}, "sites": [["Ti", "6c", 0, 0, 0.2265], ["Nb", "18f", 0.0213, 0.2168, 0.4223], ["O", "18f", 0.027, 0.2062, 0.6733], ["O", "18f", 0.0771, 0.2376, 0.1665]], "relaxed_in": "r²SCAN+U (U = 1.4 eV on Ti)", "before_relaxation": {"source": "a calculated one from the Materials Project", "space_group": "R-3", "cell": {"a": 7.972, "c": 14.518}, "sites": [["Ti", "6c", 0, 0, 0.2269], ["Nb", "18f", 0.0219, 0.2176, 0.4224], ["O", "18f", 0.0278, 0.2062, 0.6736], ["O", "18f", 0.074, 0.2357, 0.1668]]}}, "notes_on_the_results": {"notes": ["Through its 6 O, Ti shares edges with 6 Nb, and corners with 3 Nb. Through its 5 O, Nb shares edges with 2 Ti and 1 Nb, and corners with 1 Ti and 6 Nb (Nb–O–Nb 84 to 162°).", "The Ti₃O₅ in the mixture lies 24 meV per atom below a measured form, which is in space group C2/m (COD 2310725).", "The relaxed crystal is itself among the listed phases, one from the Materials Project, and the Materials Project or the COD lists a sample in its space group.", "No lower state came from starting with parallel or opposed spins.", "Occupations of the d shells' natural orbitals, out of 1 for each spin, with U = 1.4 eV on Ti: Ti, 0.28 × 2, 0.19, 0.18 × 2 in both spins.", "The band gap is indirect, from Γ to the zone-boundary point k = (0, 0.5, 1). The least direct gap lies at the zone-boundary point k = (0, 0, 1.5). Here k is in the reciprocal axes of the conventional cell."]}, "run_times": {"relaxation_and_ground_state": ["r²SCAN+U single point, 2 runs (20 atoms, 50 k-points): 5 s (light settings) and 16 s (spin-polarised) on 4 vCPUs (AMD EPYC).", "r²SCAN+U single point, 3 runs (20 atoms): from 7 s (162 k-points) to 13 s (50 k-points, spin-polarised, light settings) on 16 vCPUs (AMD EPYC), summing to 30 s.", "r²SCAN+U relaxation (20 atoms, 80 k-points, 6 steps): 12 s on 16 vCPUs (AMD EPYC).", "r²SCAN+U single point with band energies, 2 runs (20 atoms, 162 k-points): 8 s (bands at 34 k-points) and 10 s (bands at 105 k-points) on 16 vCPUs (AMD EPYC).", "Together these used 17 vCPU-minutes."]}}